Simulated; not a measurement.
{"formula": "SrCaAu2Zn2", "space_group": "P-3m1", "property": "relaxed structure and formation energy", "method": {"name": "r²SCAN", "program": "our DFT code", "known_error": "On alloys and other crystals with few anions or none in our tests, it missed measured formation enthalpies by 0.05 eV per atom and volumes by 1.5% on average. Its competing phases and elements may have used any of our builds. Put on one zero, their energies agreed within 0.13 meV per atom in nine of ten, but about one magnetic run in fifty ended in another state."}, "notes": ["A learned potential took the relaxation's first steps, and DFT finished it. No distortion of lower symmetry was looked for, except any that an order of spins or orbitals brings, so the crystal may be unstable against one.", "The values with spin–orbit coupling rest on a further run, with no atom moved. All the others leave it out. In our tests on six compounds, our DFT code and VASP differed by 0.01 eV per atom on average in the coupling's effect on the formation energy.", "The hull is built from a list of measured and predicted phases of these elements, in the same method. Most of those were relaxed by a learned potential and then loosely by DFT, which in a few left the potential's cell as it was.", "In our tests the cohesive energies of 22 transition metals missed by 0.4 eV per atom on average, and a compound carries its elements' errors in proportion.", "The states at the Fermi level are averaged over about 0.1 eV.", "The formation energy is relative to fcc Sr (ferromagnetic in r²SCAN, unlike the real metal; the moments lower that metal by about 8 meV per Sr atom), fcc Ca, fcc Au and hcp Zn.", "Our list of phases has no other structure of this formula, so none was compared."], "values": {"formation_energy_eV_per_atom": -0.63, "energy_above_hull_meV_per_atom": 9, "cohesive_energy_eV_per_atom": 2.91, "band_gap_eV": 0.0, "states_at_fermi_level_per_eV_per_atom": 0.52, "unenhanced_sommerfeld_coefficient_mJ_per_K2_per_mol_of_atoms": 1.24, "density_g_per_cm3": 7.72, "volume_Å3_per_atom": 23.4, "magnetic_order": "none", "formation_energy_with_spin_orbit_eV_per_atom": -0.644, "band_gap_with_spin_orbit_eV": 0.0, "states_at_fermi_level_with_spin_orbit_per_eV_per_atom": 0.51, "dimensions_of_bonding": 3, "is_polar": false, "nearest_neighbours_Å": {"Au–Zn": 2.61, "Ca–Zn": 3.16, "Sr–Au": 3.4}, "neighbours": {"Sr": "6 Au at 3.40 Å and 6 Zn at 3.41 Å", "Ca": "6 Zn at 3.16 Å and 6 Au at 3.16 Å", "Au": "3 Zn at 2.61 Å, 3 Ca at 3.16 Å and 3 Sr at 3.40 Å", "Zn": "3 Au at 2.61 Å, 3 Ca at 3.16 Å and 3 Sr at 3.41 Å"}, "shortest_distances_of_other_pairs_Å": {"Sr–Ca": 3.98}, "lowest_mixture_of_other_formulas": [{"formula": "CaAuZn", "space_group": "Pnma", "share_of_atoms": 0.5, "formation_energy_eV_per_atom": -0.66, "structure_is_by_analogy": true}, {"formula": "SrAuZn", "space_group": "P-6m2", "share_of_atoms": 0.5, "formation_energy_eV_per_atom": -0.617, "structure_is_from": "Alexandria"}], "energy_above_that_mixture_meV_per_atom": 9}, "structure": {"cell": {"a": 4.512, "c": 7.964}, "sites": [["Sr", "1a", 0, 0, 0], ["Ca", "1b", 0, 0, 0.5], ["Au", "2d", "1/3", "2/3", 0.2745], ["Zn", "2d", "1/3", "2/3", 0.7241]], "relaxed_in": "r²SCAN", "before_relaxation": {"source": "a calculated one from the Alexandria database", "space_group": "P-3m1", "cell": {"a": 4.594, "c": 7.88}, "sites": [["Sr", "1a", 0, 0, 0], ["Ca", "1b", 0, 0, 0.5], ["Au", "2d", "1/3", "2/3", 0.2744], ["Zn", "2d", "1/3", "2/3", 0.7247]]}}, "notes_on_the_results": {"notes": ["No lower state came from starting with parallel spins."]}, "run_times": {"relaxation_and_ground_state": ["The learned potential PET-MAD, first guess at the structure, which DFT may not use (6 atoms): 10 s on 4 vCPUs (AMD EPYC).", "Our DFT code, r²SCAN single point, 5 runs (6 atoms): from 7 s (75 k-points, spin-polarised) to 16 s (847 k-points) on 4 vCPUs (AMD EPYC), summing to 57 s.", "Our DFT code, r²SCAN relaxation (6 atoms, 320 k-points, 5 steps): 17 s on 4 vCPUs (AMD EPYC).", "Our DFT code, r²SCAN single point with band energies (6 atoms, 375 k-points, bands at 202 k-points): 18 s on 4 vCPUs (AMD EPYC).", "Our DFT code, r²SCAN single point with density of states (6 atoms, 196 k-points, 1,568-point k-mesh for the density of states): 16 s on 4 vCPUs (AMD EPYC).", "Our DFT code, r²SCAN+SOC single point with density of states (6 atoms, 196 k-points, 1,568-point k-mesh for the density of states): 21 s on 16 vCPUs (AMD EPYC).", "Together these used 13 vCPU-minutes."]}}